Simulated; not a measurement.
{"film": "amorphous Ga₂O₃", "defect": "one H in an oxygen vacancy", "method": "Plane-wave PAW DFT in VASP 6.6.1, with the potentials In_d, Ga_d_GW, Zn, O and H, at 450 eV, in a periodic amorphous cell of about 72 metal atoms, made self-consistent at the one k-point (¼, ¼, ¼). Each run begins with a rough one in PBEsol, which in a charged cell gives a BRMIX warning, as it starts from neutral atoms. Every run is a single point at a structure that r²SCAN relaxed in our DFT code, in a cell that a learned potential had quenched. A defect's structure is a minimum from a search about one site. It needn't be the lowest there, nor its charge the stable one. The cell has one defect for about 100 O, and a uniform background cancels any charge. Its O are matched to the perfect film's by the least movement, which also names any vacant site, and a distance from the defect is from the nearest of that site and its H. r²SCAN and LAK are meta-GGAs, and HSE06 is a screened hybrid. A shift is a core electron's binding energy, as XPS sees it, less its element's mean in the perfect cell. An initial-state shift has no hole, and is that of the depth of r²SCAN's 1s level, for the metals too. A shift with the hole comes from the cost in total energy of taking an electron from one atom's O 1s, In 3d, Ga 2p or Zn 2p shell and out of the cell, while the valence electrons relax, without spin, and the atoms and the other core electrons are held. That cost less the 1s level's depth is set against its mean over eight O, or two atoms of that metal, drawn at random from the perfect cell, and the difference is added to the initial-state shift. A defect's cell is aligned with the perfect one on the levels of the half of the atoms that lie furthest from the defect. The atoms described are any hydroxyl's O, the nearest metal to any H on metal and, where electrons are trapped, the nearby metal or pair of metals whose spheres gain most s electrons in r²SCAN. Beside an H, those must also match the metals that hold the electrons in our DFT code. If that leaves no O or no metal, the most changed one is added, which is that within 4 Å whose 1s level the defect moves most, up or down. In, Ga and Zn count as bonded to O within 2.65, 2.35 and 2.5 Å, and to H within 2.45, 2.2 and 2.25, and H to O within 1.3.", "film's_making": "The film is modelled by 8 cubic, periodic and stoichiometric cells of 180 atoms, with no surface and no hydrogen of their own. A learned potential cooled each from a melt, at 10 K/ps from 1,900 to 700 K, at no pressure. r²SCAN relaxed the cells to zero pressure, though a cube keeps a shear stress of about 1 GPa, and aged them: it put a vacancy (neutral, and +2) or a proton at each O, or a hydride beside each metal atom, relaxed, undid that and relaxed again, and kept any form that was over 0.04 eV lower with no O–O or metal–metal bond. A wider search can still find lower ones. A sputtered or ALD film isn't made so, and its structure may differ.", "known_errors": "An initial-state shift can have the wrong sign beside a defect: in our first 450 or so defects, r²SCAN's hole added 0.4 to 1.0 eV at a hydroxyl, and took 0.3 to 1.0 eV from a metal with trapped electrons, 0.2 ± 0.1 from a hydride's metal and 0.1 ± 0.2 from an O beside a vacancy. Beside a charged defect that was alone, with no free carriers, the shifts would be roughly 0.2 eV higher for each positive charge and lower for each negative one, which can be 100% of them, and that isn't added. The few drawn atoms leave the zero of the shifts with a hole unsure by about 0.04 eV, or 8% of a shift of 0.5 eV. In five defects' cells, a cutoff of 600 eV or four k-points moved r²SCAN's shifts by at most 0.01 eV, or 2% of their mean size. Between gases, such shifts were within about 5% of those of PySCF with all electrons, though each metal had only two or three gases. No larger cell was tried, and no second code has repeated a film.", "lab_check": "Against hydroxyls' measured O 1s shifts in eight crystalline hydroxides and oxyhydroxides, r²SCAN's were 14% (0.16 eV) off on average, mostly too small, which passes our bar of 25%. LAK's and HSE06's were 12% off. In amorphous InGaZnO₄, ZnGa₂O₄ and ZnAl₂O₄, seven separations of O 1s from a metal's line, less the same in that metal's own oxide, were 92% (0.23 eV) off in r²SCAN, which misses that bar, though the sources themselves scatter by 0.1 to 0.3 eV. The shifts of metal–metal bonds in GaSe and InSe had the right sign and were 33% too small, but are too few for a test. No shift at a vacancy or a hydride was checked.", "series": "XPS shifts: single H atoms in oxygen vacancies in amorphous Ga₂O₃", "cell": {"name": "cell 2, site 148", "atoms_with_no_defect": "Ga72 O108", "side_Å": 12.88, "film's_density_g/cm³": 5.26}, "charge": "−1", "hydrogen_is": "H on metal", "metals_about_the_vacant_site_in_the_perfect_film": "Ga3", "atoms_within_4_Å_of_the_defect_or_described_below,_by_their_numbers_in_this_cell,_xyz_in_Å": "the vacant site: -2.52 1.40 0.01; H 179: 0.00 0.00 0.00; Ga 35: -3.03 1.48 -1.15; Ga 19: 0.04 1.40 -0.66; Ga 58: -3.09 0.58 1.23; Ga 39: -0.80 -1.73 0.26; O 148: 0.82 -1.99 1.12; O 73: -1.50 1.13 2.23; O 105: -1.45 -1.39 -1.44; O 143: -1.17 1.81 -2.02; O 95: 1.75 0.58 1.84; O 124: 0.18 2.60 0.72; O 150: 1.57 1.44 -1.73; O 145: -4.89 0.04 0.76; O 83: -3.46 3.03 -2.15; O 86: -4.21 0.24 -2.03; Ga 0: 0.30 1.60 2.41; O 131: -2.33 -1.23 1.26; Ga 24: 2.62 -0.96 0.92; Ga 20: 1.96 -0.35 -2.23; O 157: 1.19 -2.17 -1.91; O 138: -1.79 4.46 -0.50; O 109: 3.14 -0.62 -0.82; Ga 43: -1.59 3.77 -2.35; O 77: -3.74 0.64 3.20; Ga 51: -0.63 4.25 0.87; O 93: 0.43 -0.23 -3.50; Ga 14: -0.43 -1.96 -2.92; Ga 55: -5.13 -0.89 -0.86; O 113: -1.37 -3.52 -0.11", "about_this_form": ["A wider search in r²SCAN has since found a lower form at this site and charge.", "Its H is bonded as at charge +1, and metals nearby trap the two further electrons. Except in Ga-rich films with no In, such forms nearly always lie over their site's form at +1 in HSE06, even with the Fermi level at the conduction edge."], "atoms": [{"line": "O 1s of atom 105", "is": "the most changed O within 4 Å", "neighbours_(and_how_many_O_each_metal_has)": "Ga at 1.84 Å (4 O), Ga at 1.89 Å (5 O), Ga at 2.13 Å (5 O)", "from_the_defect_Å": 2.47, "in_the_perfect_film": "Ga at 1.86 Å (5 O), Ga at 1.86 Å (5 O), Ga at 1.91 Å (5 O)", "moved_from_there_Å": 1.68, "initial-state_shift_in_r²SCAN_eV": -0.89, "of_which_the_change_from_the_perfect_film_eV": -1.01, "shift_with_the_hole_eV": {"r²SCAN": -1.07, "LAK": -1.11, "HSE06": -1.1}}, {"line": "Ga 2p of atom 19", "is": "the nearest metal to an H on metal", "neighbours": "O at 1.83, 1.86 and 1.87 Å; H at 1.55 Å; nearest metal Ga at 3.04 Å", "from_the_defect_Å": 1.55, "in_the_perfect_film": "O at 1.83, 1.86, 1.94, 1.99 and 2.02 Å; nearest metal Ga at 2.80 Å", "moved_from_there_Å": 0.62, "initial-state_shift_in_r²SCAN_eV": 0.2, "of_which_the_change_from_the_perfect_film_eV": 0.12, "shift_with_the_hole_eV": {"r²SCAN": -0.05, "LAK": -0.07, "HSE06": -0.06}}, {"line": "Ga 2p of atom 35", "is": "a metal with a share of the trapped electrons", "neighbours": "O at 1.89, 1.92 and 2.08 Å; nearest metal Ga at 2.54 Å", "from_the_defect_Å": 1.28, "in_the_perfect_film": "O at 1.79, 1.81, 1.82 and 1.97 Å; nearest metal Ga at 2.83 Å", "moved_from_there_Å": 0.56, "s_electrons_gained_in_r²SCAN": 0.13, "initial-state_shift_in_r²SCAN_eV": 0.01, "of_which_the_change_from_the_perfect_film_eV": -0.35, "shift_with_the_hole_eV": {"r²SCAN": -0.4, "LAK": -0.42, "HSE06": -0.42}}], "other_atoms_within_4_Å": {"columns": "the atom (and its neighbours), its distance from the defect in Å, its initial-state shift in r²SCAN, and the change in that from the perfect film, in eV", "rows": ["Ga 58 (4 O) 1.57 -0.17 -0.01", "Ga 39 (4 O and 1 H, was 5 O) 1.93 -0.22 -0.14", "O 148 (Ga3) 2.42 -0.12 0.04", "O 73 (Ga3) 2.46 -0.67 -0.02", "O 143 (Ga4) 2.47 0.46 -0.34", "O 95 (Ga3) 2.61 -0.14 -0.16", "O 124 (Ga3) 2.70 0.10 -0.02", "O 150 (Ga3) 2.74 0.19 0.48", "O 145 (Ga3) 2.83 -0.85 -0.41", "O 83 (Ga3, was Ga4) 2.87 -0.17 -0.71", "O 86 (Ga3) 2.90 0.09 -0.28", "Ga 0 (5 O) 2.91 -0.03 0.09", "O 131 (Ga3) 2.92 -0.24 -0.07", "Ga 24 (5 O) 2.94 -0.24 -0.07", "Ga 20 (5 O) 2.99 0.65 0.46", "O 157 (Ga3) 3.12 0.09 -0.25", "O 138 (Ga3) 3.18 -0.33 -0.20", "O 109 (Ga3) 3.30 -0.54 -0.68", "Ga 43 (6 O) 3.47 0.00 -0.31", "O 77 (Ga4, was Ga3) 3.49 -0.23 -0.48", "Ga 51 (4 O) 3.52 0.27 0.02", "O 93 (Ga4) 3.53 0.58 -0.02", "Ga 14 (5 O, was 4 O) 3.55 -0.10 -0.62", "Ga 55 (5 O) 3.58 -0.24 -0.04", "O 113 (Ga3) 3.78 -0.16 -0.26"]}, "initial-state_shifts_in_r²SCAN_of_the_cell's_107_O": {"mean_change_from_the_perfect_film_of_the_17_within_4_Å_eV": -0.26, "greatest_eV": {"here": 0.82, "at_the_same_sites_in_the_perfect_film": 0.86}, "number_over_+0.8_eV": {"here": 1, "at_the_same_sites_in_the_perfect_film": 2}}, "rough_addition_to_the_shifts_beside_the_defect_if_it_were_alone,_with_no_background_or_free_carriers,_as_a_point_charge_in_the_film's_calculated_static_permittivity_eV": -0.24, "mean_seconds_for_one_hole_on_16_vCPUs,_with_the_last_two_starting_from_r²SCAN's_orbitals": {"the start in PBEsol": 283, "r²SCAN": 347, "LAK": 352, "HSE06": 2579}, "run_times": ["r²SCAN ground state, with core levels and field gradients, in VASP, 2 runs (180 atoms): 542 to 594 s each on 16 vCPUs (AMD EPYC, Intel Xeon).", "single points with a core hole in r²SCAN, then LAK, then HSE06, in VASP, 3 runs (180 atoms): 3,283 to 3,890 s each on 16 vCPUs (AMD EPYC, Intel Xeon).", "LAK ground state, with core levels and field gradients, in VASP (180 atoms): 1,247 s on 16 vCPUs (AMD EPYC).", "HSE06 ground state, with core levels and field gradients, in VASP (180 atoms): 3,094 s on 16 vCPUs (AMD EPYC)."]}